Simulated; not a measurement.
{"formula": "Li3Bi7S12", "space_group": "C2/m", "property": "relaxed structure and formation energy", "method": {"name": "r²SCAN", "program": "dft", "known_error": "On compounds other than oxides and halides in our tests, it missed measured formation enthalpies by 0.06 eV per atom and volumes by 1.6% on average. Its competing phases and elements may have used any of our builds. Put on one zero, their energies agreed within 0.13 meV per atom in nine of ten, but about one magnetic run in fifty ended in another state."}, "notes": ["A learned potential took the relaxation's first steps, and DFT finished it. No distortion of lower symmetry was looked for, except any that an order of spins or orbitals brings, so the crystal may be unstable against one.", "The values with spin–orbit coupling rest on a further run, with no atom moved. All the others leave it out. In our tests on four compounds of Pb, formation energies lay 0.12 eV per atom below measured enthalpies on average without the coupling, and 0.03 below with it.", "The hull is built from a list of measured and predicted phases of these elements, in the same method. Most of those were relaxed by a learned potential and then loosely by DFT, which in a few left the potential's cell as it was.", "Without spin–orbit coupling, which lowers free atoms of Tl, Pb, Bi and Po, the cohesive energy is too high.", "A label such as Li1 counts that element's sites, in the structure's order.", "The formation energy is relative to bcc Li, rhombohedral Bi and orthorhombic S₈.", "Our list of phases has no other structure of this formula, so none was compared.", "Without spin–orbit coupling, the gap in r²SCAN of a compound of Pb, Bi or Po can be far wider than the real one, as it is in PbTe and Bi₂Te₃.", "With spin–orbit coupling a gap in r²SCAN is usually too narrow, so it needn't be nearer the real one than the gap without."], "structure": {"cell": {"a": 13.078, "b": 4, "c": 20.615, "beta": 102.74}, "sites": [["Li", "2a", 0, 0, 0], ["Li", "4i", 0.2968, 0, 0.5837], ["Bi", "2c", 0, 0, 0.5], ["Bi", "4i", 0.0863, 0, 0.2334], ["Bi", "4i", 0.24, 0, 0.9122], ["Bi", "4i", 0.3921, 0, 0.3303], ["S", "4i", 0.0471, 0, 0.3736], ["S", "4i", 0.1246, 0, 0.1125], ["S", "4i", 0.2589, 0, 0.7047], ["S", "4i", 0.3461, 0, 0.46], ["S", "4i", 0.3666, 0, 0.0275], ["S", "4i", 0.4408, 0, 0.2046]], "relaxed_in": "r²SCAN", "before_relaxation": {"source": "a guess, made by putting other elements into another crystal's structure, and relaxing or resizing it with learned potentials", "space_group": "C2/m", "cell": {"a": 13.114, "b": 4.003, "c": 20.611, "beta": 102.92}, "sites": [["Li", "2a", 0, 0, 0], ["Li", "4i", 0.2938, 0, 0.5812], ["Bi", "2c", 0, 0, 0.5], ["Bi", "4i", 0.0886, 0, 0.2344], ["Bi", "4i", 0.238, 0, 0.9121], ["Bi", "4i", 0.393, 0, 0.3299], ["S", "4i", 0.0467, 0, 0.3739], ["S", "4i", 0.1265, 0, 0.1133], ["S", "4i", 0.2591, 0, 0.7037], ["S", "4i", 0.3453, 0, 0.4609], ["S", "4i", 0.3676, 0, 0.0268], ["S", "4i", 0.4418, 0, 0.2049]]}}, "values": {"formation_energy_eV_per_atom": -0.662, "energy_above_hull_meV_per_atom": 1, "cohesive_energy_eV_per_atom": 3.21, "band_gap_eV": 1.55, "gap_is_direct": true, "least_direct_gap_eV": 1.55, "density_g_per_cm3": 5.9, "volume_Å3_per_atom": 23.91, "magnetic_order": "none", "formation_energy_with_spin_orbit_eV_per_atom": -0.556, "band_gap_with_spin_orbit_eV": 0.83, "least_direct_gap_with_spin_orbit_eV": 0.83, "dimensions_of_bonding": 3, "is_polar": false, "nearest_neighbours_Å": {"Li–S": 2.52, "Bi–S": 2.58}, "neighbours": {"Li1": "6 S (2 at 2.52 and 4 at 2.79 Å) [LiS₆ octahedron, uneven bonds, angles 83 to 97°]", "Li2": "6 S at 2.65 to 2.85 Å [LiS₆ octahedron]", "Bi1, Bi2 and Bi4": "6 S at 2.65 to 3.04 Å [BiS₆ octahedron, uneven bonds, angles 80 to 99°]", "Bi3": "5 S (1 at 2.58, 2 at 2.79 and 2 at 2.87 Å)", "S1": "4 Bi (1 at 2.81, 2 at 2.85 and 1 at 3.04 Å) and 2 Li at 2.85 Å", "S2": "1 Li at 2.52 Å and 3 Bi (1 at 2.65 and 2 at 2.79 Å)", "S3": "1 Li at 2.65 Å and 4 Bi (2 at 2.79 and 2 at 2.93 Å)", "S4": "3 Li (2 at 2.75 and 1 at 2.76 Å) and 3 Bi (2 at 2.83 and 1 at 2.87 Å)", "S5": "3 Bi (1 at 2.58 and 2 at 2.87 Å) and 2 Li at 2.79 Å", "S6": "3 Bi (2 at 2.73 and 1 at 2.80 Å)"}, "shortest_distances_of_other_pairs_Å": {"Li–Bi": 3.88, "Li–Li": 3.94}, "lowest_mixture_of_other_formulas": [{"formula": "LiBi3S5", "space_group": "C2/m", "share_of_atoms": 0.818, "formation_energy_eV_per_atom": -0.621, "structure_is_from": "OQMD"}, {"formula": "LiBiS2", "space_group": "R-3m", "share_of_atoms": 0.182, "formation_energy_eV_per_atom": -0.849, "structure_is_from": "the Materials Project"}], "energy_above_that_mixture_meV_per_atom": 1}, "notes_on_the_results": {"notes": ["Through its 6 S, Li1 shares edges with 2 Li and 6 Bi, and corners with 6 Bi. Through its 6 S, Li2 shares edges with 4 Li and 8 Bi, and corners with 5 Bi. Through its 5 to 6 S, each Bi shares edges with 2 to 6 Li and 4 to 7 Bi, and corners with 1 to 4 Li and 2 to 5 Bi (Bi–S–Bi 116 to 177°).", "The relaxed crystal is itself among the listed phases, one built by analogy with a form of Ag₃Bi₇S₁₂.", "No moments survive from a start with parallel spins.", "The band gap is direct, at the zone-boundary point k = (1, 0, −0.5). Here k is in the reciprocal axes of the conventional cell."]}, "run_times": {"relaxation_and_ground_state": ["The learned potential PET-MAD, first guess at the structure, which DFT may not use (22 atoms): 11 s on 4 vCPUs (AMD EPYC).", "r²SCAN single point, 2 runs (22 atoms): 7 s (24 k-points, spin-polarised) and 22 s (90 k-points) on 16 vCPUs (Intel Xeon).", "r²SCAN single point (22 atoms, 15 k-points): 17 s on 4 vCPUs (Intel Xeon).", "r²SCAN relaxation (22 atoms, 24 k-points, 6 steps): 20 s on 16 vCPUs (Intel Xeon).", "r²SCAN single point with band energies, 3 runs (22 atoms, 24 k-points): from 8 s (bands at 11 k-points) to 15 s (bands at 30 k-points) on 16 vCPUs (Intel Xeon), summing to 35 s.", "r²SCAN+SOC single point with band energies, 2 runs (22 atoms, 15 k-points): 15 s (with a search for the band edges over many further k-points) and 22 s (bands at 12 k-points) on 16 vCPUs (Intel Xeon).", "Together these used 34 vCPU-minutes."]}}